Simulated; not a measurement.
{"material": "CaPtSb", "space_group": "Pnma (62)", "method": "Plane-wave PAW DFT in our DFT code, on a perfect, fully ordered crystal, which may really be disordered, or stable only at another pressure or temperature. The main method, r²SCAN, relaxed it at 0 K within its space group, and searched its primitive cell for a lower electronic or magnetic state. Its Fermi surface is in r²SCAN, PBEsol, LAK (the meta-GGA of Lebeda, Aschebrock and Kümmel), HSE06 and r²SCAN with spin–orbit coupling, all from that structure and any moments, with no further search. Spin–orbit coupling is left out unless it's named. The interpolated bands were cut into sheets at a row of energies, for a thermal mean at 295 K, and Chambers's formula was summed over the electrons' semiclassical orbits on them, without magnetic breakdown. Except in any section on phonons, the scattering isn't calculated. Every state is assumed to have either the same mean free path λ or the same relaxation time, whose size then cancels from the weak-field Hall coefficient. In r²SCAN with spin–orbit coupling the sheets are the program's coarser ones, since the run with the usual ones failed. The Hall tensors for assumed scattering in r²SCAN with spin–orbit coupling, at 295 K, and any bands' parts of them, come instead from further runs, in which our own code summed the weak-field limit of Chambers's formula over the sheets' triangles, with no orbits. Those sheets were cut at the usual accuracy, though in r²SCAN with spin–orbit coupling without the program's optional refinement.", "definitions": "The Hall tensor R is that of E = (R B) × J, and is negative for electrons. Its mean is a third of its trace. The Hall density is 1/|eR|, from that mean, and counts the carriers only for a single round pocket. ρλ is the resistivity times an equal path, and its mean is that of the mean conductivity. The Hall mobility is the size of the mean R over the mean resistivity, so in an anisotropic metal it mixes directions. It's left out where the anisotropy is extreme, or puts it above the mobility for every choice of axes. The ballistic conductance is per area of the named plane. x lies along a, y in the plane of a and b, and z at right angles to both.", "tests": "Our tests, as shares of a Hall tensor's largest component (or of 0.5e-10 m³/C, if that is more), for assumed scattering: in the main method, finer meshes and sheets moved about 4,000 metals' tensors at 0 K by a median 0.3%, about one in 100 by over 10%, and the worst by 56%. Our own sum over the triangles stands in for the orbits where the usual sheets failed, where ρλ differs over tenfold between directions, or where the tensors at 0 and 295 K lie very far apart. In PBEsol, VASP with BoltzTraP2 repeated 131 cells of up to 8 atoms within a median 2.5% for equal paths and 5% for equal times, though a tenth were over about 20% off, and the worst 73%. The finer settings moved the mean transverse magnetoresistance at 100 T nm by a median 0.3% of itself and up to 20%, where it's over 0.001%. HSE06's k-mesh is twice as coarse as the others', and neither it nor the phonons' meshes were tested.", "lab_check": "Our Hall coefficients missed their lab check, which was fixed beforehand for equal paths. In 15 nonmagnetic compounds at room temperature, two of them silicides and none an aluminide, the main method's differed from the measured ones by a median 59%, with one sign wrong, and 5 of 14 elements' signs were wrong too. For equal times the compounds' differed by 57%, with no sign wrong. With the phonons' own scattering they differed by 39%, with no sign wrong, in the 14 that gave a value. Most of the measurements are of films or were read off figures, and three doubtful ones were left out. Other studies of three of our worst misses, which we looked for only afterwards, differ from those used by up to tenfold and lie nearer to ours, so these figures may overstate our errors up to twofold.", "series": ["Crystals in Pnma with 4 Ca, 4 Pt and 4 X in the primitive cell: Hall coefficients"], "doubts": ["Some of these results are doubtful; see the notes after them."], "with_the_phonons'_scattering": "Its phonons weren't calculated, so its stability is unchecked too.", "Hall_coefficient_at_295_K_for_assumed_scattering_1e-10_m3_C": {"r²SCAN": {"equal_mean_free_paths": {"field along a": 5.84, "field along b": -2.54, "field along c": 3.39, "mean": 2.23}, "equal_relaxation_times": {"field along a": 7.99, "field along b": 0.295, "field along c": 3.85, "mean": 4.04}}, "PBEsol": {"equal_mean_free_paths": {"field along a": 5.75, "field along b": -2.28, "field along c": 2.84, "mean": 2.1}, "equal_relaxation_times": {"field along a": 7.52, "field along b": 0.041, "field along c": 3.39, "mean": 3.65}}, "LAK": {"equal_mean_free_paths": {"field along a": 5.8, "field along b": -2.56, "field along c": 3.58, "mean": 2.27}, "equal_relaxation_times": {"field along a": 8.3, "field along b": 0.869, "field along c": 4.58, "mean": 4.58}}, "HSE06": {"equal_mean_free_paths": {"field along a": 5.79, "field along b": -1.82, "field along c": 3.31, "mean": 2.42}, "equal_relaxation_times": {"field along a": 8.05, "field along b": 0.816, "field along c": 3.87, "mean": 4.25}}, "r²SCAN with spin–orbit coupling": {"equal_mean_free_paths": {"field along a": 5.81, "field along b": -2.74, "field along c": 3.01, "mean": 2.03}, "equal_relaxation_times": {"field along a": 8.24, "field along b": 1.26, "field along c": 4.25, "mean": 4.58}}}, "its_mean_for_equal_paths": {"sign": "All 5 methods with a value have it positive, though they share that assumption.", "range_across_methods_1e-10_m3_C": 0.39, "as_percent_of_their_mean_size": 18.0}, "from_that_mean": {"r²SCAN": {"sign": "as of holes", "Hall_density_1e22_per_cm3": 2.8, "Hall_density_per_atom": 0.625, "Hall_mobility_for_each_nm_of_path_cm2_V_s": 1.17}, "PBEsol": {"sign": "as of holes", "Hall_density_1e22_per_cm3": 2.97, "Hall_density_per_atom": 0.663, "Hall_mobility_for_each_nm_of_path_cm2_V_s": 1.09}, "LAK": {"sign": "as of holes", "Hall_density_1e22_per_cm3": 2.75, "Hall_density_per_atom": 0.614, "Hall_mobility_for_each_nm_of_path_cm2_V_s": 1.18}, "HSE06": {"sign": "as of holes", "Hall_density_1e22_per_cm3": 2.57, "Hall_density_per_atom": 0.575, "Hall_mobility_for_each_nm_of_path_cm2_V_s": 1.28}, "r²SCAN with spin–orbit coupling": {"sign": "as of holes", "Hall_density_1e22_per_cm3": 3.08, "Hall_density_per_atom": 0.688, "Hall_mobility_for_each_nm_of_path_cm2_V_s": 0.994}}, "by_band_in_r²SCAN_for_equal_paths": {"about": "The bands near the Fermi level, upwards in energy, but for those with next to no part. Two that a screw axis sticks together on a face of the zone count as one.", "bands": [{"percent_of_the_conductivity": 9.2, "part_of_the_mean_Hall_coefficient_1e-10_m3_C": 1.97}, {"percent_of_the_conductivity": 47.4, "part_of_the_mean_Hall_coefficient_1e-10_m3_C": 0.806}, {"percent_of_the_conductivity": 43.3, "part_of_the_mean_Hall_coefficient_1e-10_m3_C": -0.543}]}, "magnetoresistance": {"about": "The rise of the resistivity in a field, in % and to no finer than 0.001, for equal paths. It depends only on the field times the path. A mean is over fields and currents along x, y and z. These values have no lab check.", "transverse_mean": {"r²SCAN": {"100 T nm": 2.0, "1000 T nm": 47.0}, "PBEsol": {"100 T nm": 2.0, "1000 T nm": 48.0}, "LAK": {"100 T nm": 2.0, "1000 T nm": 46.0}, "HSE06": {"100 T nm": 1.8, "1000 T nm": 45.0}, "r²SCAN with spin–orbit coupling": {"100 T nm": 2.9, "1000 T nm": 68.0}}, "longitudinal_mean": {"r²SCAN": {"100 T nm": 0.97, "1000 T nm": 22.0}, "PBEsol": {"100 T nm": 0.94, "1000 T nm": 22.0}, "LAK": {"100 T nm": 1.0, "1000 T nm": 22.0}, "HSE06": {"100 T nm": 0.99, "1000 T nm": 22.0}, "r²SCAN with spin–orbit coupling": {"100 T nm": 0.71, "1000 T nm": 15.0}}, "in_r²SCAN_at_100_T_nm": {"field along x": {"current along x": 1.4, "current along y": 0.4, "current along z": 2.1}, "field along y": {"current along x": 2.5, "current along y": 0.18, "current along z": 2.7}, "field along z": {"current along x": 3.5, "current along y": 0.55, "current along z": 1.4}}}, "Fermi_surface": {"r²SCAN": {"rho_lambda_1e-16_ohm_m2": {"along a": 27.1, "along b": 12.6, "along c": 24.8, "mean": 19.1}, "mean_speed_1e5_m_s": 5.96, "ballistic_conductance_1e15_S_m2": {"(001)": 0.321, "(100)": 0.324, "(010)": 0.515, "(110)": 0.463, "(101)": 0.322, "(011)": 0.475, "(111)": 0.439}}, "PBEsol": {"rho_lambda_1e-16_ohm_m2": {"along a": 26.1, "along b": 12.8, "along c": 25.6, "mean": 19.3}, "mean_speed_1e5_m_s": 5.51, "ballistic_conductance_1e15_S_m2": {"(001)": 0.315, "(100)": 0.331, "(010)": 0.508, "(110)": 0.459, "(101)": 0.322, "(011)": 0.469, "(111)": 0.435}}, "LAK": {"rho_lambda_1e-16_ohm_m2": {"along a": 27.6, "along b": 12.6, "along c": 24.8, "mean": 19.3}, "mean_speed_1e5_m_s": 6.1, "ballistic_conductance_1e15_S_m2": {"(001)": 0.321, "(100)": 0.319, "(010)": 0.512, "(110)": 0.46, "(101)": 0.32, "(011)": 0.473, "(111)": 0.437}}, "HSE06": {"rho_lambda_1e-16_ohm_m2": {"along a": 25.9, "along b": 12.8, "along c": 24.4, "mean": 19.0}, "mean_speed_1e5_m_s": 6.9, "ballistic_conductance_1e15_S_m2": {"(001)": 0.326, "(100)": 0.335, "(010)": 0.511, "(110)": 0.461, "(101)": 0.33, "(011)": 0.473, "(111)": 0.438}}, "r²SCAN with spin–orbit coupling": {"rho_lambda_1e-16_ohm_m2": {"along a": 31.4, "along b": 12.7, "along c": 27.1, "mean": 20.4}, "mean_speed_1e5_m_s": 5.46, "ballistic_conductance_1e15_S_m2": {"(001)": 0.296, "(100)": 0.284, "(010)": 0.5, "(110)": 0.443, "(101)": 0.293, "(011)": 0.457, "(111)": 0.42}}}, "at_0_K": {"Hall_coefficient_1e-10_m3_C": {"r²SCAN": {"equal_mean_free_paths": {"field along a": 5.97, "field along b": -2.78, "field along c": 3.88, "mean": 2.36}, "equal_relaxation_times": {"field along a": 7.92, "field along b": -0.057, "field along c": 3.9, "mean": 3.92}}}, "largest_change_of_a_component_with_finer_meshes_and_sheets_in_r²SCAN": {"equal_mean_free_paths": {"1e-10_m3_C": 0.007, "percent_of_the_largest_component": 0.1}, "equal_relaxation_times": {"1e-10_m3_C": 0.01, "percent_of_the_largest_component": 0.1}}}, "copper_calculated_likewise": {"Hall_coefficient_at_295_K_1e-10_m3_C": {"with_the_phonons'_scattering": {"r²SCAN": -0.399, "PBEsol": -0.389, "RPBE": -0.477}, "equal_mean_free_paths": {"r²SCAN": -0.357, "PBEsol": -0.358, "LAK": -0.35, "HSE06": -0.375}, "equal_relaxation_times": {"r²SCAN": -0.452, "PBEsol": -0.453, "LAK": -0.444, "HSE06": -0.472}}, "transverse_magnetoresistance_at_100_T_nm_percent": {"r²SCAN": 0.027, "PBEsol": 0.027, "LAK": 0.027, "HSE06": 0.028}}, "structure_in_r²SCAN": {"conventional_cell": {"lengths_A": [7.3777, 4.5972, 7.9011], "angles_deg": [90.0, 90.0, 90.0]}, "primitive_vectors_A": [[7.3777, 0.0, 0.0], [0.0, 4.5972, 0.0], [0.0, 0.0, 7.9011]], "fractional_sites": [["Ca", 0.0079, 0.25, 0.1978], ["Ca", 0.4921, 0.75, 0.6978], ["Ca", 0.9921, 0.75, 0.8022], ["Ca", 0.5079, 0.25, 0.3022], ["Pt", 0.3039, 0.25, 0.9152], ["Pt", 0.1961, 0.75, 0.4152], ["Pt", 0.6961, 0.75, 0.0848], ["Pt", 0.8039, 0.25, 0.5848], ["Sb", 0.1869, 0.25, 0.591], ["Sb", 0.3131, 0.75, 0.091], ["Sb", 0.8131, 0.75, 0.409], ["Sb", 0.6869, 0.25, 0.909]]}, "notes_on_the_results": {"doubts": ["For a field along at least one axis, the Hall coefficient's sign depends on the scattering.", "In r²SCAN its ρλ differs 2.2-fold between directions, so a polycrystal's Hall coefficient can lie far from this mean."]}, "run_times": ["r²SCAN relaxation of the crystal, with a search for lower electronic states, in our DFT code (12 atoms): 483 s on 32 vCPUs (AMD EPYC).", "r²SCAN Fermi sheets at 295 K, with their orbits in a magnetic field, in our DFT code (12 atoms): 344 s on 16 vCPUs (Intel Xeon).", "r²SCAN Fermi sheets at 0 K, with their orbits in a magnetic field, in our DFT code, 2 runs (12 atoms): 48 to 160 s each on 16 vCPUs (AMD EPYC, Intel Xeon).", "PBEsol Fermi sheets at 295 K, with their orbits in a magnetic field, in our DFT code (12 atoms): 314 s on 16 vCPUs (Intel Xeon).", "LAK Fermi sheets at 295 K, with their orbits in a magnetic field, in our DFT code (12 atoms): 259 s on 16 vCPUs (Intel Xeon).", "HSE06 Fermi sheets at 295 K, with their orbits in a magnetic field, in our DFT code (12 atoms): 270 s on 16 vCPUs (AMD EPYC).", "r²SCAN with spin–orbit coupling Fermi sheets at 295 K, with their orbits in a magnetic field, in our DFT code, in which at least one calculation stopped for want of memory: 312 s on 16 vCPUs (AMD EPYC).", "r²SCAN with spin–orbit coupling Fermi sheets at 295 K, with their orbits in a magnetic field, in our DFT code (12 atoms): 141 s on 16 vCPUs (Intel Xeon).", "r²SCAN with spin–orbit coupling Fermi sheets at 295 K, for the sum over their triangles, in our DFT code (12 atoms): 660 s on 16 vCPUs (Intel Xeon)."]}